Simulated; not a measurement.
{"material": "P2₁/m Ir₄Si₅(001) on Pnma Co₂Si(101)", "family": "joints between two conductors", "design": {"substrate": "Co2Si", "film": "Ir4Si5", "fit": 1}, "method": "One abrupt interface between two stoichiometric slabs in vacuum, at 0 K, with the film strained to the substrate. Indices are on the axes of each space group's standard setting. Each crystal was relaxed beforehand in r²SCAN+rVV10 in VASP. The learned potential PET-MAD ranked its faces and endings, and with D3 chose the arrangement, and but for magnetic metals and some other magnets set the film's thinning and inner displacements and each slab's far face, which DFT holds as they are. r²SCAN+rVV10 in our DFT code (PAW, 480 eV, dipole correction) relaxed up to 6 Å on each side of the interface, and the same atoms of each slab alone, for up to three pairs of endings. The values are those of the pair with the highest work of separation less the cost of its two cuts, which is the potential's less what the bare slabs gain in DFT.", "check_against_measurements": {"summary": "The works were compared with published values for 30 pairs. The 6 pairs of solid elements, whose values rest on estimated surface energies, were 0.27 J/m² off (root mean square), but the 24 of a metal on a carbide, nitride or boride, mostly measured as liquid drops and then raised by 28% (the median by which the solid metals' calculated surface energies exceed their liquids' measured surface tensions), were 1.3 J/m² too high on average, and their differences hardly beat predicting none (1.15 against 1.26 J/m²). The work functions of 41 faces, nearly all of elements, were 0.31 eV off, and 0.11 eV too low on average. Works between other compounds, and the distance, are unchecked. About a fifth of the library was added after this comparison: most of its magnets, ordered alloys and semimetals, every crystal of over 24 atoms, and those with Pr, Nd or a noble gas.", "properties": {"work of separation": {"bar": "missed, with an error in a change of 1.18 J/m², against a bar of 0.45 and 1.44 for predicting no change", "least_change_taken_as_resolved": "1.45 J/m²"}, "contact potential": {"bar": "missed, with an error in a change of 0.41 eV, against a bar of 0.30 and 0.82 for predicting no change", "least_change_taken_as_resolved": "0.45 eV"}}}, "warnings": ["Co₂Si is taken to have no magnetic order, and so has no spin here, whether or not r²SCAN would give it a moment.", "Nothing tests how far the two crystals would react in time, or whether this interface could be grown. Other faces, endings or oxygen contents can give very different values."], "substrate": {"formula": "Co2Si", "space_group": "Pnma", "lattice_lengths_A": [4.798, 3.659, 6.982], "face": "(101)", "cells_in_the_ending": 1, "outer_planes_before_relaxing": "Co, Co₂Si at 0.5 Å, Co at 0.9 Å, Si at 1.2 Å", "on_the_relaxed_bare_face": "each element's outermost atom lies at a depth of 0.0 Å for Co and 0.1 Å for Si", "bare_work_function_eV": 4.98}, "film": {"formula": "Ir4Si5", "space_group": "P2_1/m", "lattice_lengths_A": [5.893, 3.611, 12.346], "face": "(001)", "cells_in_the_ending": 1, "outer_planes_before_relaxing": "Ir, Si at 0.3 Å, Si at 1.1 Å, Si at 2.1 Å", "on_the_relaxed_bare_face": "each element's outermost atom lies at a depth of 0.0 Å for Ir and 0.1 Å for Si", "note": "The lattice lengths are the unstrained crystal's, and the bare levels the strained film's.", "bare_work_function_eV": 5.06}, "fit": "3 cells of Ir₄Si₅(001) on 2 of Co₂Si(101), with [010] along [010], in 62.0 Å² and 126 atoms; the film is strained by +1.3% and −4.2% in the plane and +0.8% along its normal", "values": {"work_of_separation_J_per_m2": 4.36, "shortest_distance_across_A": 2.21, "contact_potential_eV": 0.08}, "standard_errors": {"work_of_separation_J_per_m2": 0.09, "contact_potential_eV": 0.26, "shortest_distance_across_A": 0.05}, "definitions": {"work_of_separation_J_per_m2": "The energy to part the interface into two relaxed slabs, with the film still strained.", "shortest_distance_across_A": "The shortest distance between an atom of the substrate and one of the film.", "contact_potential_eV": "The film's work function less the substrate's, on the bare faces that join.", "standard_errors": "Rough allowances for tied endings, a field in a slab, charge in r²SCAN's bands or a semimetal's gap on the k-mesh. They aren't statistical, and leave out the method's own error."}, "search": ["the learned potential PET-MAD, with D3's dispersion, relaxed 126 placings of 9 pairs of endings, and has a work of separation of 4.77 J/m² for this one", "Co₂Si ends, before relaxing and in one cell of its face, in Co, Co₂Si at 0.5 Å, Co at 0.9 Å, Si at 1.2 Å", "Ir₄Si₅ ends, before relaxing and in one cell of its face, in Ir, Si at 0.3 Å, Si at 1.1 Å, Si at 2.1 Å"], "other_endings": ["in the same DFT with Ir₄Si₅ ending in Si, Si at 1.0 Å, Ir₂ at 1.6 Å, Si at 2.7 Å, which ranks 0.05 J/m² behind: contact potential −0.43 eV and work of separation 4.17 J/m², with a bare work function of 4.55 eV for Ir₄Si₅ and Si–Co nearest across (its joined cell's furthest atom, of Si, moved 0.60 Å)", "in the same DFT with Ir₄Si₅ ending in Si, Ir at 0.3 Å, Ir at 1.5 Å, Si at 1.9 Å, which ranks 0.20 J/m² behind: contact potential −0.25 eV and work of separation 4.02 J/m², with a bare work function of 4.74 eV for Ir₄Si₅ and Si–Co nearest across (its joined cell's furthest atom, of Si, moved 0.44 Å)", "another pair of endings ties with the first, in this ranking or in the potential's alone, so its values could have come first"], "bonding": "shortest distance across 2.21 Å (Si–Co, the film's atom first); contacts within 1.17 times their covalent radii and 0.7 Å of both atoms' shortest: Si–Co 17.7 per nm² at 2.21–2.68 Å, Ir–Si 6.5 per nm² at 2.41–2.80 Å, Ir–Co 16.1 per nm² at 2.42–2.86 Å", "structure": {"cell_A": [[3.659, 0.0, 0.0], [0.0, 16.944, 0.0], [0.0, 0.0, 35.84]], "symbols": "Co Si Co Co Co Si Si Co Co Co Si Co Co Si Co Co Co Si Si Co Co Co Si Co Co Si Co Co Co Si Si Co Co Co Si Co Co Si Co Co Co Si Si Co Co Co Si Co Co Si Co Co Co Si Si Co Co Co Si Co Co Si Co Co Co Si Si Co Co Co Si Co Ir Si Si Si Ir Ir Si Si Ir Ir Si Si Ir Ir Si Si Si Ir Ir Si Si Si Ir Ir Si Si Ir Ir Si Si Ir Ir Si Si Si Ir Ir Si Si Si Ir Ir Si Si Ir Ir Si Si Ir Ir Si Si Si Ir", "substrate_atoms": 72, "positions_from_the_learned_potential_A": [[0.91, 1.48, 6.55], [2.74, 5.41, 6.75], [0.91, 6.7, 6.87], [2.75, 0.11, 6.93], [0.91, 4.08, 7.11], [2.74, 2.57, 7.28], [0.92, 0.01, 8.29], [2.74, 6.84, 8.6], [0.91, 2.36, 8.83], [2.74, 4.2, 8.89], [0.92, 5.53, 9.03], [2.74, 0.71, 9.41], [0.91, 7.47, 10.29], [2.74, 2.67, 10.6], [0.91, 3.98, 10.73], [2.74, 5.8, 10.79], [0.92, 1.37, 11.08], [2.74, 8.1, 11.42], [0.92, 5.78, 12.18], [2.74, 4.07, 12.52], [0.91, 8.09, 12.81], [2.74, 1.47, 12.82], [0.92, 2.78, 13.0], [2.75, 6.4, 13.36], [0.91, 4.71, 14.23], [2.74, 8.38, 14.57], [0.91, 1.23, 14.72], [2.74, 3.04, 14.76], [0.91, 7.06, 15.01], [2.74, 5.33, 15.41], [0.91, 3.01, 16.17], [2.74, 1.23, 16.48], [0.91, 5.33, 16.81], [2.74, 7.22, 16.76], [0.91, 16.82, 16.74], [2.74, 3.56, 17.34], [0.91, 9.95, 6.55], [2.74, 13.88, 6.75], [0.91, 15.17, 6.87], [2.75, 8.58, 6.93], [0.91, 12.56, 7.11], [2.74, 11.04, 7.28], [0.92, 8.48, 8.29], [2.74, 15.31, 8.6], [0.91, 10.83, 8.83], [2.74, 12.67, 8.89], [0.92, 14.0, 9.03], [2.74, 9.18, 9.41], [0.91, 15.94, 10.29], [2.74, 11.14, 10.6], [0.91, 12.46, 10.73], [2.74, 14.27, 10.79], [0.92, 9.84, 11.08], [2.74, 16.57, 11.42], [0.91, 14.29, 12.12], [2.74, 12.53, 12.48], [0.91, 16.6, 12.77], [2.74, 9.9, 12.85], [0.91, 11.23, 12.97], [2.74, 14.92, 13.27], [0.92, 13.21, 14.1], [2.74, 16.87, 14.49], [0.91, 9.7, 14.72], [2.74, 11.54, 14.68], [0.92, 15.56, 14.92], [2.74, 13.87, 15.23], [0.91, 11.5, 16.09], [2.74, 9.92, 16.66], [0.91, 13.89, 16.56], [2.74, 15.57, 16.86], [0.91, 8.61, 16.73], [2.74, 12.38, 17.02], [2.74, 5.74, 29.29], [0.92, 7.28, 29.22], [0.92, 4.05, 28.51], [2.75, 6.79, 27.32], [0.92, 8.02, 26.7], [2.75, 4.52, 26.7], [0.92, 5.74, 25.7], [2.75, 2.97, 24.85], [0.91, 7.4, 23.95], [2.74, 5.18, 23.94], [0.91, 3.97, 23.04], [2.74, 6.84, 22.22], [0.91, 8.05, 21.24], [2.74, 4.6, 21.2], [0.91, 5.8, 20.58], [2.74, 2.98, 19.49], [2.74, 5.42, 18.56], [0.91, 7.11, 18.63], [2.74, 0.1, 29.29], [0.92, 1.63, 29.22], [0.92, 15.35, 28.51], [2.75, 1.15, 27.32], [0.92, 2.37, 26.7], [2.75, 15.82, 26.7], [0.92, 0.09, 25.7], [2.75, 14.27, 24.85], [0.91, 1.75, 23.95], [2.74, 16.47, 23.94], [0.91, 15.27, 23.03], [2.74, 1.15, 22.16], [0.91, 2.41, 21.2], [2.74, 15.88, 20.88], [0.91, 0.24, 20.41], [2.74, 14.34, 18.92], [2.74, 16.93, 18.62], [0.91, 1.66, 18.43], [2.74, 11.39, 29.29], [0.92, 12.93, 29.22], [0.92, 9.7, 28.51], [2.75, 12.44, 27.32], [0.92, 13.67, 26.7], [2.75, 10.17, 26.7], [0.92, 11.38, 25.7], [2.75, 8.62, 24.85], [0.91, 13.05, 23.95], [2.74, 10.83, 23.94], [0.91, 9.62, 23.05], [2.74, 12.54, 22.21], [0.91, 13.71, 21.23], [2.74, 10.2, 21.14], [0.91, 11.47, 20.62], [2.74, 8.45, 19.48], [2.74, 10.98, 18.8], [0.91, 12.72, 18.68]], "relaxed_positions_A": [[0.91, 1.48, 6.55], [2.74, 5.41, 6.75], [0.91, 6.7, 6.87], [2.75, 0.11, 6.93], [0.91, 4.08, 7.11], [2.74, 2.57, 7.28], [0.92, 0.01, 8.29], [2.74, 6.84, 8.6], [0.91, 2.36, 8.83], [2.74, 4.2, 8.89], [0.92, 5.53, 9.03], [2.74, 0.71, 9.41], [0.91, 7.47, 10.29], [2.74, 2.67, 10.6], [0.91, 3.98, 10.73], [2.74, 5.8, 10.79], [0.92, 1.37, 11.08], [2.74, 8.1, 11.42], [0.91, 5.79, 12.2], [2.74, 4.08, 12.52], [0.91, 8.1, 12.83], [2.74, 1.47, 12.81], [0.91, 2.79, 13.01], [2.74, 6.43, 13.38], [0.91, 4.73, 14.24], [2.74, 8.41, 14.61], [0.91, 1.25, 14.72], [2.74, 3.07, 14.77], [0.91, 7.09, 15.05], [2.74, 5.36, 15.43], [0.91, 3.01, 16.21], [2.74, 1.26, 16.5], [0.91, 5.35, 16.81], [2.74, 7.26, 16.77], [0.91, 16.85, 16.77], [2.74, 3.58, 17.37], [0.91, 9.95, 6.55], [2.74, 13.88, 6.75], [0.91, 15.17, 6.87], [2.75, 8.58, 6.93], [0.91, 12.56, 7.11], [2.74, 11.04, 7.28], [0.92, 8.48, 8.29], [2.74, 15.31, 8.6], [0.91, 10.83, 8.83], [2.74, 12.67, 8.89], [0.92, 14.0, 9.03], [2.74, 9.18, 9.41], [0.91, 15.94, 10.29], [2.74, 11.14, 10.6], [0.91, 12.46, 10.73], [2.74, 14.27, 10.79], [0.92, 9.84, 11.08], [2.74, 16.57, 11.42], [0.91, 14.29, 12.14], [2.74, 12.54, 12.48], [0.91, 16.61, 12.78], [2.74, 9.92, 12.85], [0.91, 11.25, 12.98], [2.74, 14.93, 13.27], [0.91, 13.23, 14.14], [2.74, 16.89, 14.5], [0.91, 9.74, 14.72], [2.74, 11.56, 14.69], [0.91, 15.59, 14.93], [2.74, 13.9, 15.27], [0.91, 11.54, 16.13], [2.74, 9.95, 16.61], [0.91, 13.99, 16.64], [2.74, 15.63, 16.84], [0.91, 8.67, 16.83], [2.74, 12.41, 17.02], [2.74, 5.74, 29.32], [0.92, 7.28, 29.25], [0.92, 4.05, 28.54], [2.75, 6.79, 27.35], [0.92, 8.02, 26.73], [2.75, 4.52, 26.74], [0.92, 5.73, 25.73], [2.75, 2.97, 24.88], [0.91, 7.4, 23.98], [2.74, 5.18, 23.97], [0.91, 3.97, 23.09], [2.74, 6.82, 22.27], [0.91, 8.03, 21.29], [2.74, 4.58, 21.21], [0.91, 5.79, 20.61], [2.74, 2.96, 19.52], [2.74, 5.43, 18.58], [0.91, 7.09, 18.65], [2.74, 0.09, 29.32], [0.92, 1.63, 29.25], [0.92, 15.35, 28.54], [2.75, 1.14, 27.35], [0.92, 2.37, 26.73], [2.75, 15.81, 26.74], [0.92, 0.09, 25.73], [2.75, 14.26, 24.88], [0.91, 1.75, 23.98], [2.74, 16.47, 23.97], [0.91, 15.27, 23.07], [2.74, 1.14, 22.21], [0.91, 2.38, 21.24], [2.74, 15.86, 20.85], [0.91, 0.22, 20.44], [2.74, 14.31, 18.91], [2.74, 16.94, 18.64], [0.91, 1.68, 18.46], [2.74, 11.39, 29.32], [0.92, 12.92, 29.25], [0.92, 9.7, 28.54], [2.75, 12.44, 27.35], [0.92, 13.67, 26.73], [2.75, 10.17, 26.74], [0.92, 11.38, 25.73], [2.75, 8.62, 24.88], [0.91, 13.04, 23.98], [2.74, 10.82, 23.97], [0.91, 9.62, 23.11], [2.74, 12.53, 22.27], [0.91, 13.71, 21.26], [2.74, 10.21, 21.16], [0.91, 11.47, 20.63], [2.74, 8.38, 19.61], [2.74, 10.95, 18.79], [0.91, 12.69, 18.68]], "largest_force_eV_per_A": 0.038}, "notes_on_the_results": {"warnings": ["Co₂Si relaxed to a volume 6% under that of the measured structure from which it started."]}, "run_times": ["structure search with the learned potential PET-MAD and D3 (126 atoms): 403 s on 16 vCPUs (AMD EPYC).", "r²SCAN+rVV10 relaxation of a slab in our DFT code, 7 runs (54 to 126 atoms): 69 to 725 s each on 16 vCPUs (AMD EPYC, Intel Xeon).", "r²SCAN+rVV10 single point of a slab in our DFT code, 7 runs (54 to 126 atoms): 64 to 619 s each on 16 vCPUs (Intel Xeon)."]}